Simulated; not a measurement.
{"formula": "PdSnP", "space_group": "P2_1/c", "property": "optical response and colour of a metal", "method": {"name": "r²SCAN", "program": "dft", "known_error": "In our tests on 21 metals, its reflectance near 633 nm missed the measured one by 4 percentage points in the median, but by 19 to 28 in copper, TiN and AuAl₂, and in an earlier test by 38 in VN."}, "notes": ["The spectrum is that of independent particles, without local fields or spin–orbit coupling. The free electrons' damping isn't calculated, but taken as 0.1 eV. The transitions between bands are smeared by 0.1 eV, and their lifetimes, which would smooth peaks and dips, are left out.", "A reflectance is a flat surface's at normal incidence, and the colour is that of its mirror reflection in daylight. They and ε are means over polarisations. The film is free-standing and has that mean ε, and the sunlight is AM1.5G. The sphere is far smaller than the wavelength, and a value for a range is a mean over photon energy.", "The lowest plasmon is taken as the first energy at which ε₁ rises through zero with an ε₂ under 2, or under 5 if that zero is sharp. The strongest peak of energy loss can lie far higher. Over 8 eV ε₁ often grazes zero, so the plasmon can be many eV wide, and another zero could have counted. Its energy hasn't been tested against measurement."], "values": {"unscreened_plasma_energy_of_free_electrons_eV": 2.11, "least_unscreened_plasma_energy_over_polarisations_eV": 1.49, "polarisation_of_plasmon_and_onset": "in the direction in which the crystal conducts best", "lowest_plasmon_eV": 17.26, "interband_onset_eV": null, "reflectance_percent": {"450 nm": 54, "550 nm": 55, "633 nm": 54, "650 nm": 53}, "permittivity_at_633_nm": {"ε1": 12, "ε2": 27}, "interband_ε2": {"0.5 eV": 30, "0.75 eV": 33, "1 eV": 28, "1.25 eV": 23, "1.5 eV": 24, "2 eV": 27, "3 eV": 22, "5 eV": 7.4}, "colour_CIELAB": {"L*": 79, "a*": -1, "b*": 1, "C*": 1}, "sunlight_absorbed_by_an_opaque_piece_percent": 46, "daylight_through_a_10_nm_film_percent": 16, "width_of_hyperbolic_range_eV": 0.0, "absorption_of_a_small_sphere_in_water_um2_per_um3": {"400 to 700 nm": 9.8, "700 to 1350 nm": 3.6}, "mean_interband_ε2_from_800_to_2500_nm": 28}, "structure": {"cell": {"a": 6.715, "b": 6.345, "c": 6.396, "beta": 121.91}, "sites": [["Pd", "4e", 0.2086, 0.0178, 0.497], ["Sn", "4e", 0.3369, 0.6283, 0.6873], ["P", "4e", 0.1551, 0.1328, 0.8233]], "relaxed_in": "r²SCAN", "starting_structure": "a guess, made by putting other elements into a known structure and scaling its cell"}, "ground_state": {"method": "r²SCAN", "program": "dft", "energy_above_hull_meV_per_atom": 78, "magnetic_order": "none"}, "notes_on_the_results": {"notes": ["The free electrons' plasma energy is 2.11 eV (2.9 at 16° from a, 1.7 at 48° from c and 1.5 along b). The plasmon is given for light polarised in the direction in which the crystal conducts best. That polarisation's ε₁ first rises through zero at 0.39 eV, but with an ε₂ of 34 that is too damped to count as a plasmon. The lowest zero that is sharp, or has little loss, is the plasmon at 17.26 eV.", "Up to 8 eV, the mean ε₂ of the transitions between bands has local peaks of 35 at 0.7 eV and 27 at 2.1 eV. For light polarised in the direction in which the crystal conducts best, the ε₂ of the transitions between bands is already over 1 at 0.3 eV, the lowest energy that is looked at, so no onset is given. A clear window, in which it stays under 1 just above the plasmon, is looked for only where the plasmon lies under 5 eV.", "At 633 nm, depending on the polarisation, the reflectance runs from 51 to 56%, a contrast of 5 points.", "The absorption of a small sphere of it in water has no strong, clear peak between 0.5 and 5 eV, but rises to 73 μm² per μm³ by 5 eV. The sphere's plasmon needs ε₁ near −3.5 and a small ε₂.", "From 2.60 eV to 3.32 eV, ε₁ is negative for one polarisation and positive for another, and that is the widest of several such stretches. But to count as hyperbolic it has to be larger in size than ε₂ in both, and no such range is 0.05 eV wide. Within that stretch it comes nearest at 3.00 eV, where ε is −2.3 + 22i along b and 2.5 + 22i at 28° from c."]}, "run_times": {"this_property": ["r²SCAN single point with independent-particle optics (12 atoms, 256 k-points, 64-point k-mesh for the optics, 162 bands, k·p interpolation between the k-points): 48 s on 16 vCPUs (AMD EPYC)."]}}